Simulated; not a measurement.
{"formula": "HfTiCSe", "space_group": "P-3m1", "property": "relaxed structure and formation energy", "method": {"name": "r²SCAN", "program": "dft", "known_error": "On compounds other than oxides and halides in our tests, it missed measured formation enthalpies by 0.06 eV per atom and volumes by 1.6% on average. Its competing phases and elements may have used any of our builds. Put on one zero, their energies agreed within 0.13 meV per atom in nine of ten, but about one magnetic run in fifty ended in another state."}, "notes": ["A learned potential took the relaxation's first steps, and DFT finished it. No distortion of lower symmetry was looked for, except any that an order of spins or orbitals brings, so the crystal may be unstable against one.", "The values with spin–orbit coupling rest on a further run, with no atom moved. All the others leave it out.", "The hull is built from a list of measured and predicted phases of these elements, in the same method. Most of those were relaxed by a learned potential and then loosely by DFT, which in a few left the potential's cell as it was.", "In our tests the cohesive energies of 22 transition metals missed by 0.4 eV per atom on average, and a compound carries its elements' errors in proportion.", "The states at the Fermi level are averaged over about 0.1 eV.", "A label such as C1 counts that element's sites, in the structure's order.", "Our list of phases has no other structure of this formula, so none was compared."], "values": {"formation_energy_eV_per_atom": -1.251, "energy_above_hull_meV_per_atom": 13, "cohesive_energy_eV_per_atom": 6.55, "band_gap_eV": 0.0, "states_at_fermi_level_per_eV_per_atom": 0.17, "unenhanced_sommerfeld_coefficient_mJ_per_K2_per_mol_of_atoms": 0.41, "density_g_per_cm3": 8.97, "volume_Å3_per_atom": 14.68, "magnetic_order": "none", "formation_energy_with_spin_orbit_eV_per_atom": -1.25, "band_gap_with_spin_orbit_eV": 0.0, "states_at_fermi_level_with_spin_orbit_per_eV_per_atom": 0.17, "dimensions_of_bonding": 3, "is_polar": false, "nearest_neighbours_Å": {"Ti–C": 2.21, "Hf–C": 2.28, "Ti–Se": 2.66}, "neighbours": {"Hf": "3 C at 2.28 Å, 3 Se at 2.74 Å and 9 Hf (3 at 3.10 and 6 at 3.36 Å) [HfC₃Se₃ octahedron, angles 76 to 95°]", "Ti": "3 C at 2.21 Å, 3 Se at 2.66 Å and 9 Ti (3 at 2.86 and 6 at 3.36 Å) [TiC₃Se₃ octahedron, angles 78 to 99°]", "C1": "6 Hf at 2.28 Å", "C2": "6 Ti at 2.21 Å", "Se": "3 Ti at 2.66 Å and 3 Hf at 2.74 Å"}, "shortest_distances_of_other_pairs_Å": {"Hf–Ti": 3.75}, "lowest_mixture_of_other_formulas": [{"formula": "Hf2CSe", "space_group": "P6_3/mmc", "share_of_atoms": 0.5, "formation_energy_eV_per_atom": -1.307, "structure_is_by_analogy": true}, {"formula": "Ti2CSe", "space_group": "P6_3/mmc", "share_of_atoms": 0.5, "formation_energy_eV_per_atom": -1.22, "structure_is_by_analogy": true}], "energy_above_that_mixture_meV_per_atom": 13}, "structure": {"cell": {"a": 3.361, "c": 12}, "sites": [["Hf", "2d", "1/3", "2/3", 0.1005], ["Ti", "2d", "1/3", "2/3", 0.4127], ["C", "1a", 0, 0, 0], ["C", "1b", 0, 0, 0.5], ["Se", "2d", "1/3", "2/3", 0.7389]], "relaxed_in": "r²SCAN", "before_relaxation": {"source": "a calculated one from the Open Quantum Materials Database", "space_group": "P-3m1", "cell": {"a": 3.362, "c": 12.042}, "sites": [["Hf", "2d", "1/3", "2/3", 0.1007], ["Ti", "2d", "1/3", "2/3", 0.413], ["C", "1a", 0, 0, 0], ["C", "1b", 0, 0, 0.5], ["Se", "2d", "1/3", "2/3", 0.7384]]}}, "notes_on_the_results": {"notes": ["Through its 3 C and 3 Se, Hf shares a face with 1 Ti, edges with 9 Hf, and corners with 3 Hf (Hf–C–Hf 180°) and 6 Ti. Through its 3 C and 3 Se, Ti shares a face with 1 Hf, edges with 9 Ti, and corners with 6 Hf and 3 Ti (Ti–C–Ti 180°).", "The formation energy is relative to hcp Hf, ω-Ti (lower in r²SCAN than its usual form), graphite and trigonal Se.", "No lower state came from starting with parallel spins.", "Its electrons could fill whole bands, but these overlap the next by at least 0.74 eV."]}, "run_times": {"relaxation_and_ground_state": ["The learned potential PET-MAD, first guess at the structure, which DFT may not use (8 atoms): 11 s on 4 vCPUs (AMD EPYC).", "r²SCAN single point, 5 runs (8 atoms): from 9 s (324 k-points, light settings) to 19 s (972 k-points) on 4 vCPUs (AMD EPYC), summing to 70 s.", "r²SCAN relaxation (8 atoms, 363 k-points, 6 steps): 25 s on 4 vCPUs (AMD EPYC).", "r²SCAN relaxation (8 atoms, 972 k-points, 4 steps): 10 s on 16 vCPUs (AMD EPYC).", "r²SCAN single point with band energies (8 atoms, 576 k-points, bands at 232 k-points): 8 s on 16 vCPUs (AMD EPYC).", "r²SCAN single point with density of states (8 atoms, 225 k-points, 1,800-point k-mesh for the density of states): 21 s on 4 vCPUs (AMD EPYC).", "r²SCAN+SOC single point with density of states (8 atoms, 225 k-points, 1,800-point k-mesh for the density of states): 20 s on 16 vCPUs (AMD EPYC).", "Together these used 19 vCPU-minutes."]}}